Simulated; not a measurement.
{"formula": "CuAl3P2Se2", "space_group": "P-4m2", "property": "Raman spectrum", "method": {"name": "harmonic modes at Γ, from force constants, Born charges and Raman tensors by perturbation theory in r²SCAN, with Placzek's formula for a powder's areas at 532 nm and 300 K, off resonance", "program": "The DFT code, with our own scripts for the modes, their symmetries and their areas", "known_error": "In our tests on 40 insulators, half of 110 measured Raman lines were met within 1.4%, and nine in ten within 7%; the line of largest area was the one that is measured strongest in 8 of 10 crystals (whose spectra we took from memory), and no efficiency was set against a measured one."}, "notes": ["Strongest means of largest area. Widths aren't calculated, and a narrow line may stand taller.", "Only a few kinds of bond are examined in naming a mode's motion, so it may also stretch others.", "The remaining notes are on the crystal's structure and ground state.", "r²SCAN puts Cu's and Ag's filled d levels too high, so such a compound's gap is typically 0.6 to 1.1 eV too narrow, and can close."], "caution": "Some of these results are doubtful; see the notes after them.", "values": {"lines_allowed_by_symmetry": 14, "strongest_line_cm-1": 455, "strongest_line_percent_of_area": 35, "strongest_line_efficiency_1e-9_per_cm_per_sr": 800, "total_efficiency_1e-9_per_cm_per_sr": 2300, "lines": [{"frequency_cm-1": 65, "symmetry": "E", "area_percent_of_strongest": 3, "kinetic_energy_and_motion": "Se 41%, Cu 38%"}, {"frequency_cm-1": 101, "symmetry": "E", "area_percent_of_strongest": 11, "kinetic_energy_and_motion": "Al 40%, P 29%, Se 29%"}, {"frequency_cm-1": 140, "symmetry": "E", "area_percent_of_strongest": "<1", "kinetic_energy_and_motion": "Al 50%, P 43%"}, {"frequency_cm-1": 142, "symmetry": "B2", "area_percent_of_strongest": 2, "kinetic_energy_and_motion": "Cu 72%, P 16%; stretches Cu–Se"}, {"frequency_cm-1": 147, "symmetry": "A1", "area_percent_of_strongest": 58, "kinetic_energy_and_motion": "Se 78%, Al 16%"}, {"frequency_cm-1": 189, "symmetry": "E", "area_percent_of_strongest": 62, "kinetic_energy_and_motion": "Se 56%, Cu 41%; stretches Cu–Se"}, {"frequency_cm-1": 203, "symmetry": "B2", "area_percent_of_strongest": "<1", "kinetic_energy_and_motion": "Se 51%, P 21%, Al 17%"}, {"frequency_cm-1": 296, "symmetry": "A1", "area_percent_of_strongest": 39, "kinetic_energy_and_motion": "P 59%, Al 22%, Se 19%"}, {"frequency_cm-1": 325, "symmetry": "E", "area_percent_of_strongest": 2, "kinetic_energy_and_motion": "Al 75%, Se 25%"}, {"frequency_cm-1": 408, "symmetry": "B2", "area_percent_of_strongest": "<1", "kinetic_energy_and_motion": "Al 92%"}, {"frequency_cm-1": 413, "symmetry": "E", "area_percent_of_strongest": "<1", "kinetic_energy_and_motion": "P 53%, Al 47%; stretches Al–P"}, {"frequency_cm-1": 430, "symmetry": "E", "area_percent_of_strongest": 3, "kinetic_energy_and_motion": "Al 51%, P 49%; stretches Al–P"}, {"frequency_cm-1": 454, "symmetry": "B2", "area_percent_of_strongest": 3, "kinetic_energy_and_motion": "Al 57%, P 43%; stretches Al–P"}, {"frequency_cm-1": 455, "symmetry": "A1", "area_percent_of_strongest": 100, "kinetic_energy_and_motion": "Al 62%, P 34%; stretches Al–P"}], "optical_modes_by_where_symmetry_allows_them": {"Raman": "3A1", "Raman and infrared": "4B2 + 7E"}, "mean_electronic_permittivity": 7.16}, "structure": {"cell": {"a": 3.891, "c": 11.126}, "sites": [["Cu", "1a", 0, 0, 0], ["Al", "1d", 0, 0, 0.5], ["Al", "2f", 0.5, 0.5, 0.2558], ["P", "2g", 0, 0.5, 0.3773], ["Se", "2g", 0, 0.5, 0.8731]], "relaxed_in": "r²SCAN", "starting_structure": "a calculated one, made by putting other elements into a structure from the Materials Project or the Crystallography Open Database and relaxing it with the learned potential PET-OMat"}, "ground_state": {"method": "r²SCAN", "program": "dft", "energy_above_hull_meV_per_atom": 6, "magnetic_order": "none"}, "notes_on_the_results": {"notes": ["In the vibration at 455 cm⁻¹, with the largest move of an atom taken as 0.1 Å, the first-order changes of length include −0.04 to +0.10 Å for Al–P (2.37 to 2.38 Å long) and −0.07 Å for Al–Se (2.42 Å long).", "For the three strongest lines, the sites with at least 15% of the kinetic energy are: Al2 (62%) and P (34%) in the A1 line at 455 cm⁻¹; Se (56%) and Cu (41%) in the E line at 189 cm⁻¹; Se (78%) and Al2 (16%) in the A1 line at 147 cm⁻¹. An element's sites are numbered in the structure's order.", "With a least direct gap of only 1.21 eV in r²SCAN, the Raman strengths are rough, and in our test a gap of 1.2 eV gave ZnO the wrong strongest line. They grow fast as a gap narrows, so any error in the gap shows in them, and a laser of 2.33 eV that is near the real gap, or above it, gives other strengths, by resonance.", "Polar modes are given at their transverse frequencies, with only the Raman area that is scattered within about 15 cm⁻¹ of those. Their longitudinal and oblique waves scatter at other frequencies, up to 485 cm⁻¹, and are left out of the lines, the total and the shares.", "A separate calculation of its harmonic spectrum, by frozen waves, found no imaginary mode at its own wavevectors."]}, "run_times": {"this_property": ["r²SCAN DFPT Γ-point phonons, permittivity and Born charges with their ground state (8 atoms, 128 k-points, further k-points of its own for the field's response): 35 s on 16 vCPUs (AMD EPYC).", "r²SCAN DFPT Raman tensors and χ⁽²⁾ with their ground state (8 atoms, 72 k-points, 484-point k-mesh for the density and further k-points of its own for the field's response): 2.1 min on 16 vCPUs (AMD EPYC).", "Together these used 43 vCPU-minutes."]}}